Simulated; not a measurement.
{"formula": "RbCrSnS4", "space_group": "Pm", "property": "altermagnetism and spin splitting", "method": {"name": "r²SCAN+rVV10", "program": "dft", "known_error": "Its classing of a given order agreed with a second analysis for all 137 antiferromagnets in our tests, so it is as sure as the calculated order and structure."}, "notes": ["The values leave out spin–orbit coupling.", "The remaining notes are on the crystal's structure and ground state.", "Without a U, the gap in r²SCAN+rVV10 of a compound with moments on an open d shell can be several times too narrow.", "r²SCAN+rVV10 can choose the wrong magnetic order, or give one to a crystal that really has none."], "structure": {"cell": {"a": 6.194, "b": 3.654, "c": 8.118, "beta": 105.44}, "sites": [["Rb", "1a", 0, 0, 0], ["Cr", "1a", 0.1372, 0, 0.5061], ["Sn", "1b", 0.6375, 0.5, 0.5032], ["S", "1a", 0.521, 0, 0.6849], ["S", "1a", 0.754, 0, 0.3231], ["S", "1b", 0.0449, 0.5, 0.6749], ["S", "1b", 0.2303, 0.5, 0.3363]], "relaxed_in": "r²SCAN+rVV10", "starting_structure": "a calculated one, made by putting other elements into a structure from the Materials Project or the Crystallography Open Database and relaxing it with the learned potential PET-OMat"}, "values": {"is_altermagnet": false, "largest_spin_moment_within_a_sphere_μB": 2.76}, "ground_state": {"method": "r²SCAN+rVV10", "program": "dft", "energy_above_hull_meV_per_atom": 0, "magnetic_order": "antiferromagnetic"}, "notes_on_the_results": {"notes": ["In the calculated order, spins are parallel out to 3.65 Å, and opposed in all of the Cr–Cr pairs at 6.19 Å and in all at 7.19 Å. The real crystal's pattern can be another.", "It isn't an altermagnet, since a translation takes one spin's atoms to the other's, which makes the two spins' bands the same at every k-point. None of the orders that were searched is one."]}}